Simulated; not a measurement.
{"formula": "C14H12O10Pb2S2", "space_group": "P2_1/c", "property": "relaxed structure and formation energy", "method": {"name": "r²SCAN+rVV10", "program": "our DFT code", "known_error": "On molecular and organic crystals with hydrogen in our tests, none with a Hubbard U, it put 14 formation energies 0.1 eV per atom below their measured enthalpies, and made volumes 5% too small, on average. Its competing phases and elements may have used any of our builds. Put on one zero, their energies agreed within 0.13 meV per atom in nine of ten, but about one magnetic run in fifty ended in another state."}, "notes": ["The values with spin–orbit coupling rest on a further run, with no atom moved. All the others leave it out. In our tests on six compounds, our DFT code and VASP differed by 0.01 eV per atom on average in the coupling's effect on the formation energy.", "The hull is built from a list of measured and predicted phases of these elements, in the same method. Most of those were relaxed by a learned potential and then loosely by DFT, which in a few left the potential's cell as it was.", "Without spin–orbit coupling, which lowers free atoms of Tl, Pb, Bi and Po, the cohesive energy is too high.", "The formation energy leaves out zero-point energy, which matters with so much hydrogen.", "An organic compound can lie far above the hull and still keep, since its bonds change only over high barriers.", "The groups are judged by their atoms' distances, and leave out bonds to metals.", "A label such as H1 counts that element's sites, in the structure's order.", "The formation energy is relative to fcc Pb, H₂ molecules, graphite, O₂ molecules and orthorhombic S₈.", "Our list of phases has no other structure of this formula, so none was compared.", "The gap in r²SCAN+rVV10 is typically 20 to 30% too narrow, by our tests."], "structure": {"cell": {"a": 10.34, "b": 12.597, "c": 6.642, "beta": 95.81}, "sites": [["Pb", "4e", 0.0323, 0.1386, 0.3489], ["H", "4e", 0.2468, 0.6436, 0.5803], ["H", "4e", 0.3234, 0.7298, 0.7665], ["H", "4e", 0.2964, 0.1926, 0.2122], ["H", "4e", 0.3436, 0.5884, 0.7889], ["H", "4e", 0.3355, 0.5393, 0.1499], ["H", "4e", 0.502, 0.6659, 0.0597], ["C", "4e", 0.1576, 0.6464, 0.8516], ["C", "4e", 0.2768, 0.6527, 0.7419], ["C", "4e", 0.3463, 0.0784, 0.9964], ["C", "4e", 0.3682, 0.1359, 0.1724], ["C", "4e", 0.4232, 0.5514, 0.251], ["C", "4e", 0.4411, 0.0066, 0.9345], ["C", "4e", 0.484, 0.1216, 0.2997], ["O", "4e", 0.0982, 0.7311, 0.8904], ["O", "4e", 0.1187, 0.5576, 0.9107], ["O", "4e", 0.1164, 0.1639, 0.966], ["O", "4e", 0.1374, 0.5191, 0.356], ["O", "4e", 0.2125, 0.1279, 0.6548], ["S", "4e", 0.1912, 0.0882, 0.8561]], "relaxed_in": "r²SCAN+rVV10", "before_relaxation": {"source": "a measured one from the Crystallography Open Database", "space_group": "P2_1/c", "cell": {"a": 10.442, "b": 12.666, "c": 6.803, "beta": 96.9}, "sites": [["Pb", "4e", 0.0348, 0.1385, 0.3522], ["H", "4e", 0.2424, 0.6383, 0.611], ["H", "4e", 0.3085, 0.7172, 0.7692], ["H", "4e", 0.3108, 0.186, 0.1925], ["H", "4e", 0.3271, 0.5953, 0.7999], ["H", "4e", 0.3456, 0.5466, 0.1755], ["H", "4e", 0.4953, 0.6654, 0.1003], ["C", "4e", 0.1511, 0.6459, 0.8576], ["C", "4e", 0.2677, 0.6495, 0.7497], ["C", "4e", 0.3472, 0.0777, 0.9934], ["C", "4e", 0.3715, 0.1372, 0.1604], ["C", "4e", 0.4214, 0.555, 0.2609], ["C", "4e", 0.4409, 0.0054, 0.9358], ["C", "4e", 0.489, 0.125, 0.2852], ["O", "4e", 0.0932, 0.7294, 0.8948], ["O", "4e", 0.1125, 0.5588, 0.9215], ["O", "4e", 0.1196, 0.1622, 0.9651], ["O", "4e", 0.139, 0.5171, 0.3555], ["O", "4e", 0.2099, 0.1274, 0.6604], ["S", "4e", 0.1914, 0.0879, 0.8568]]}}, "values": {"formation_energy_eV_per_atom": -0.584, "energy_above_hull_meV_per_atom": 176, "cohesive_energy_eV_per_atom": 5.0, "band_gap_eV": 3.13, "gap_is_direct": false, "least_direct_gap_eV": 3.21, "density_g_per_cm3": 3.16, "volume_Å3_per_atom": 10.76, "magnetic_order": "none", "formation_energy_with_spin_orbit_eV_per_atom": -0.566, "band_gap_with_spin_orbit_eV": 3.12, "least_direct_gap_with_spin_orbit_eV": 3.2, "covalent_groups_of_non_metals_per_formula_unit": {"C2H3O2": 2, "C10H6O6S2": 1}, "dimensions_of_bonding": 3, "is_polar": false, "nearest_neighbours_Å": {"H–C": 1.08, "C–O": 1.26, "C–C": 1.37, "O–S": 1.46, "Pb–O": 2.56}, "neighbours": {"Pb": "8 O at 2.56 to 2.79 Å", "H1, H2, H3, H4, H5 and H6": "1 C at 1.08 to 1.09 Å", "C1": "2 O at 1.26 and 1.27 Å (120° apart) and 1 C at 1.50 Å", "C2": "3 H at 1.09 Å and 1 C at 1.50 Å", "C3": "2 C at 1.37 and 1.42 Å (121° apart) and 1 S at 1.78 Å", "C4, C5 and C7": "1 H at 1.08 Å and 2 C at 1.37 to 1.42 Å (C–C–C 120 to 121°)", "C6": "3 C (2 at 1.42 and 1 at 1.43 Å)", "O1 and O2": "1 C at 1.26 to 1.27 Å and 2 Pb at 2.56 to 2.65 Å", "O3": "1 S at 1.47 Å and 2 Pb at 2.72 and 2.79 Å", "O4 and O5": "1 S at 1.46 Å and 1 Pb at 2.59 to 2.62 Å (S–O–Pb 124 to 141°)", "S": "3 O (2 at 1.46 and 1 at 1.47 Å) and 1 C at 1.78 Å"}, "shortest_distances_of_other_pairs_Å": {"Pb–C": 2.93}, "lowest_mixture_of_other_formulas": [{"formula": "H2O", "space_group": "R-3", "share_of_atoms": 0.45, "formation_energy_eV_per_atom": -1.067, "structure_is_from": "the Materials Project"}, {"formula": "C", "share_of_atoms": 0.35}, {"formula": "PbSO4", "space_group": "Pnma", "share_of_atoms": 0.15, "formation_energy_eV_per_atom": -1.642}, {"formula": "PbS", "space_group": "Fm-3m", "share_of_atoms": 0.05, "formation_energy_eV_per_atom": -0.671, "structure_is_from": "the Materials Project"}], "energy_above_that_mixture_meV_per_atom": 176}, "measured": ["Measured at an unlisted temperature: a = 10.442 Å, b = 12.666 Å, c = 6.803 Å and β = 96.90° (Gao and Ng, Acta Crystallographica E, 2012; COD 2234863). The relaxed volume is 3.6% smaller. In the measured cell, the relaxed fractional coordinates put every atom but H within 0.13 Å of its measured place, and every H within 0.30 Å. A measured place of H is often rough, above all where it was found with X-rays, which hardly see H and put it too near the atom that it is bonded to."], "notes_on_the_results": {"notes": ["DFT reaches this structure both by itself and after a learned potential has taken the relaxation's first steps. No distortion of lower symmetry was looked for, except any that an order of spins or orbitals brings, so the crystal may be unstable against one.", "Through its 8 O, Pb shares edges with 3 Pb, and corners with 4 S. Through its 3 O, S shares corners with 4 Pb. That count leaves out C.", "No moments survive from a start with parallel spins.", "The band gap is indirect, from the zone-boundary point k = (0, 0.5, 0) to a point near k = (0.25, 0, −0.42). The least direct gap lies at Γ. Here k is in the reciprocal axes of the conventional cell."]}, "run_times": {"relaxation_and_ground_state": ["The learned potential PET-MAD, first guess at the structure, which DFT may not use (80 atoms): 35 s on 4 vCPUs (AMD EPYC).", "Our DFT code, r²SCAN+rVV10 single point, 3 runs (80 atoms, 12 k-points): from 12 s to 23 s (spin-polarised) on 16 vCPUs (AMD EPYC), summing to 56 s.", "Our DFT code, r²SCAN+rVV10 relaxation, 5 runs (80 atoms): from 11 s (12 k-points, 2 steps) to 44 s (12 k-points, 13 steps) on 16 vCPUs (AMD EPYC), summing to 2.1 min.", "Our DFT code, r²SCAN+rVV10 single point with band energies, 2 runs (80 atoms, 12 k-points): 29 s (bands at 49 k-points) and 40 s (bands at 48 k-points) on 16 vCPUs (AMD EPYC).", "Our DFT code, r²SCAN+rVV10+SOC single point with band energies (80 atoms, 12 k-points, bands at 12 k-points): 61 s on 16 vCPUs (AMD EPYC).", "Together these used 85 vCPU-minutes."]}}